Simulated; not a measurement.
{"formula": "V5O9", "space_group": "P-1", "property": "surface energy and work function", "of": {"face": "(1 0 -2)", "terminations": ["2 O, with 2 O at 0.27 Å and O at 0.53 Å beneath it as cut", "2 O, with O at 0.26 Å, 2 O at 0.50 Å and O at 0.73 Å beneath it as cut"]}, "method": {"name": "r²SCAN on a slab", "program": "dft", "known_error": "In our r²SCAN tests on four faces of Fe and Ni, work functions were 0.25 to 1.0 eV too low, and Fe's mean surface energy matched measurement; other magnets' are untested."}, "notes": ["The slab was started in the crystal's magnetic order, and no other was tried at the face.", "The surface stress is rough: in our test on one face of a metal, it went from 0.8 to 1.9 N/m with the mesh and the thickness.", "The moments are sizes, for each element's outermost atoms, however deep those lie. Each is within a sphere whose radius is about 0.4 of its atom's shortest bond, so a change in that bond at the face changes the value by that alone.", "The cut breaks 17.5 V–O (1.77 to 2.14 Å) bonds per nm², for the two new faces together.", "The slab's two sides differ, so its energy and stress are their means, and any pair of numbers is in the order of the terminations.", "The slab's atoms weren't shaken in DFT, so any distortion that orders the orbitals at the face may have been missed. In our tests with a U on six faces whose ions have a choice of orbitals, shaking lowered two surface energies, by 12 and 23%.", "The slab is bare and stoichiometric. A learned potential (PET-OMat) chose its cut and starting positions, from which r²SCAN relaxed it, with its middle held. A reconstruction may have been missed, and no other thickness was tried.", "The remaining notes are on the crystal's structure and ground state.", "Without a U, r²SCAN can turn an insulating oxide or halide with moments into a metal.", "r²SCAN can give a metal moments that are too large, or that the real one lacks, and can choose the wrong order."], "caution": "Some of these results are doubtful; see the notes after them.", "structure": {"cell": {"a": 5.484, "b": 6.984, "c": 8.365, "alpha": 69.44, "beta": 74.99, "gamma": 70.58}, "sites": [["V", "1a", 0, 0, 0], ["V", "1c", 0, 0.5, 0], ["V", "2i", 0.2769, 0.1786, 0.5766], ["V", "2i", 0.28, 0.677, 0.5785], ["V", "2i", 0.3424, 0.666, 0.2016], ["V", "2i", 0.3502, 0.1569, 0.205], ["O", "2i", 0.0274, 0.6863, 0.7593], ["O", "2i", 0.059, 0.705, 0.419], ["O", "2i", 0.0894, 0.6921, 0.0788], ["O", "2i", 0.2581, 0.9654, 0.1393], ["O", "2i", 0.2853, 0.9918, 0.7999], ["O", "2i", 0.312, 0.9694, 0.46], ["O", "2i", 0.375, 0.3478, 0.9779], ["O", "2i", 0.4068, 0.3507, 0.3234], ["O", "2i", 0.4198, 0.3656, 0.6337]], "relaxed_in": "r²SCAN", "starting_structure": "a calculated one from the Materials Project", "slab": {"atoms": 112, "thickness_A": 11.5, "surface_cell": {"a": 6.98, "b": 13.95, "gamma": 91.6}}}, "values": {"mean_surface_energy_J_per_m2": 1.02, "work_function_eV": [5.38, 4.56], "mean_tensile_surface_stress_averaged_over_directions_N_per_m": 1.5, "outer_atoms_move_out_from_slab_middle_A": [{"O": -0.04}, {"O": -0.05}], "moment_within_spheres_of_topmost_atoms_μB": [{"V": {"least": 0.77, "greatest": 1.13}}, {"V": 1.07}], "their_moment_within_spheres_in_the_crystal_μB": [{"V": 0.99}, {"V": 0.99}]}, "ground_state": {"method": "r²SCAN", "program": "dft", "energy_above_hull_meV_per_atom": 0, "magnetic_order": "ferromagnetic"}, "notes_on_the_results": {"notes": ["In r²SCAN+U (U = 1 eV on V) the crystal has a gap of 0.31 eV. Here it's relaxed and cut without the U, which our slabs keep only for closed shells, or for magnets with a clear gap. The slab's d or f electrons may still have settled in other orbitals than the crystal's, which isn't checked directly.", "Another cut of this face gives 1.0 J/m², as the mean of its two sides.", "The remaining notes are on the crystal's structure and ground state.", "The crystal's relaxation began in space group P1 with 28 atoms in the primitive cell, and ended within 0.03 Å of the higher symmetry of space group P-1."]}, "run_times": {"this_property": ["The learned potential PET-OMat, first guess at the structure, which DFT may not use (28 atoms): 11 s on 4 vCPUs (AMD EPYC).", "The learned potential PET-OMat, screening and relaxations of candidate slabs, 4 runs: from 87 s (at most 96 atoms, 1 face) to 5.0 min (at most 96 atoms, 12 faces) on 16 vCPUs, summing to 11 min.", "r²SCAN relaxation in a fixed cell, 6 runs (spin-polarised, cell with vacuum): from 3.3 min (56 atoms, 42 k-points, 10 steps) to 26 min (112 atoms, 18 k-points, 11 steps) on 16 vCPUs, summing to 78 min.", "r²SCAN single point, 9 runs (spin-polarised): from 2.3 min (28 atoms, 720 k-points) to 23 min (112 atoms, 32 k-points, cell with vacuum) on 16 vCPUs, summing to 69 min.", "Together these used 42 vCPU-hours.", "These runs were for 6 cuts of its faces together."]}}